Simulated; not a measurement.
{"formula": "YbTe2", "space_group": "P4/nmm", "property": "Bader charges", "method": {"name": "r²SCAN+rVV10, with Bader's analysis of the density", "program": "our DFT code", "known_error": "In our tests on over 100 crystals, our DFT code's and VASP's mean charges of an element differed by 0.01 e in the median, and by about 0.3 e at most, in perchlorates, where our DFT code's match a calculation with all the electrons."}, "notes": ["Sites are numbered by element in the order of the structure's list, and are given only where an element's atoms differ by 0.05 e or more.", "A Bader charge is not an oxidation state: in a salt it's usually smaller, and in an alloy it also counts how the atoms share the space.", "Our own script averages the atoms' charges, and gives any maximum of the density on a bond between two like atoms of a non-metal or metalloid to those atoms.", "Electrons between the atoms, as in an electride, count as an atom's unless the density has a maximum there.", "The values leave out spin–orbit coupling.", "The remaining notes are on the crystal's structure and ground state.", "r²SCAN binds trivalent Yb too weakly, by about 0.6 eV for each Yb atom beyond its usual error, and divalent YbCl₂ by 0.4, in our tests against measurement. It also puts Yb's filled 4f levels too high, which narrows the gap of a compound of divalent Yb or closes it."], "caution": "The crystal's structure or ground state is in some doubt; see the notes after the results.", "values": {"mean_charges_e": {"Yb": 1.58, "Te": -0.79}, "charges_of_unlike_sites_e": {"Te1": -0.39, "Te2": -1.18}, "mean_basin_volumes_Å3": {"Yb": 16.9, "Te": 35.0}}, "structure": {"origin_choice": 2, "cell": {"a": 4.336, "c": 9.248}, "sites": [["Yb", "2c", 0.25, 0.25, 0.2902], ["Te", "2a", 0.75, 0.25, 0], ["Te", "2c", 0.25, 0.25, 0.6323]], "relaxed_in": "r²SCAN+rVV10", "starting_structure": "a calculated one from the Materials Project"}, "ground_state": {"method": "r²SCAN+rVV10", "program": "our DFT code", "energy_above_hull_meV_per_atom": 46, "magnetic_order": "antiferromagnetic", "kind_of_order_is_decided_in_this_method": false}, "notes_on_the_results": {"notes": ["The remaining notes are on the crystal's structure and ground state.", "The magnetic order is undecided, since the lowest states are too close to rank with confidence. DFT often gives a metal weak moments that the real one lacks, so this one's may not be real.", "In its magnetic order, a distortion strains the crystal by up to 0.6% and shifts atoms by up to 0.02 Å, which is averaged out in the structure that is given.", "With an open 4f shell on Yb, the crystal may really have a gap: in our tests r²SCAN left none in NaYbS₂, to which HSE06 gave 2.2 eV.", "Spin–orbit coupling takes the ground state's density of states at the Fermi level from 1.56 to 2.07 per eV per atom. So large a change may come from a sharp peak, and is then unreliable.", "Spin–orbit coupling takes the ground state's largest spin moment from 0.36 to 0.25 μB."]}, "run_times": {"this_property": ["Our DFT code, r²SCAN+rVV10 single point with Bader charges (12 atoms, 256 k-points, spin-polarised): 93 s on 16 vCPUs (AMD EPYC)."]}}